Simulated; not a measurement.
{"step": "Ni(EtCp)* → Ni(cyclo[C(CHCH3)CHCHCHCH])* + H*", "abbreviations": {"EtCp": "ethylcyclopentadienyl, C7H9"}, "face": "NiSi(010)", "about": "Part of a network of reactions for the thermal atomic layer deposition of NiSi on itself. The slab was cut from the crystal at rev-vdW-DF2's lattice (a = 5.156, b = 3.364, c = 5.600 Å), and is 6.7 Å thick, with its lowest 40% of atoms held and Ni and Si outermost. In rev-vdW-DF2 its surface energy is 16% above that of the lowest face that was tried, (111), at chemical potentials midway between those of the film's equilibria with its two neighbouring solids. In rev-vdW-DF2's tests of this slab with Cl, CO and an adatom, a finer k-mesh than the energies' moved an energy of adsorption by up to 0.01 eV (0.9%), a wider cell (where the site was the same) by 0.05 eV (3.9%), and more held layers by 0.03 eV (2.3%), where the percentages are of those energies' mean size. Large adsorbates in the wide cell also shift the top atoms sideways, by up to 0.5 Å, which those tests don't cover. ", "method": "Plane-wave PAW DFT in our DFT code. rev-vdW-DF2 made the structures and vibrations, from starts that learned potentials proposed, and r²SCAN+rVV10, optB88-vdW and RPBE are single points on those structures. optB88-vdW is close kin to rev-vdW-DF2, so their agreement shows little, and RPBE has no dispersion, so it binds large fragments too weakly. A star marks what is adsorbed. Each fragment is alone in its cell on a clean face, where a film that grows is crowded and rough. Energies are electronic, with no zero-point energy unless they say so. The slab is Ni40Si40, with its lowest 32 atoms held, in a cell of 1.16 nm² by 25 Å, with a dipole correction. Its k-mesh is 2×2 shifted for structures and 3×3 shifted for energies, which are extrapolated from a Gaussian smearing of 0.2 eV. Each energy had a search for lower electronic states. rev-vdW-DF2's also tested for a magnet, and the other methods have spin only where it found one. Wavenumbers are with the slab held still, so by the reduced mass the stretch of a bond to one of its atoms is too low, by up to about half where that atom is much the lighter. Reactants and products are each at their lowest found, and apart, from runs that aren't among those timed here. Atoms count as bonded within 1.22 times the sum of their covalent radii plus 0.1 Å, and hollows of different stacking aren't told apart.", "search": "The learned potential PET-MAD began 18 scans and 40 guesses with the bonds half made, and refined the lowest, which it also tried at 24 other places. Another learned potential climbed from 32 copies of the lowest tops. DFT tried 3 of the lowest paths, and a lower one may exist. Moves between sites and conformers are taken to be faster than the step. One calculator jumped between all these structures, which is the likely cause of any warning on its trajectory's energy.", "known_errors": ["Against 15 barriers of small molecules on Ru, Rh, Ir and NiAl, derived from measurements (three are those of functionals that match molecular beams, one of them RPBE), the mean absolute error was 0.41 eV (46% of the mean size) in rev-vdW-DF2, 0.50 (55%) in r²SCAN+rVV10, 0.35 (39%) in optB88-vdW and 0.16 (18%) in RPBE. On average rev-vdW-DF2 put the 7 from the gas 0.56 eV (77%) too low, the 5 splittings on the surface 0.29 eV (31%) too low and the 3 recombinations 0.28 eV (22%) too high. In rev-vdW-DF2, 29 differences between them of over 0.2 eV (0.87 on average) were 58% off, and 86% had the right sign. So rev-vdW-DF2 missed our pass mark (0.2 eV and 25%, with differences under 50% off and 85% right in sign). RPBE met it. Trends between faces are barely tested. No measured case had a halogen, a precursor or a large ligand, or was on Mo or a silicide.", "In all 26 whole reactions that were checked against tabulated enthalpies (of metal halides, carbonyls and RuO₄), all four methods put the way from the gaseous precursor to the film too far uphill, by a mean 1.6 to 1.9 eV a molecule (47% to 57% of the mean size). Their spread doesn't show this error, and how it's shared among the steps is unknown.", "A random 162 steps were searched again on PET-MAD alone, about three times as hard and from another seed. In rev-vdW-DF2 its top was over 0.1 eV lower (about 14% of a typical barrier) in 24, and that much higher in 11. Only 10 of the lower ones were converged saddles that lead to the products, and those were at most 0.5 eV lower.", "As a test of the program alone, VASP made r²SCAN+rVV10 single points on the same structures for 1099 steps of smaller fragments without spin. Its barriers differed from our DFT code's by a mean 0.004 eV (0.6% of their mean size), and by at most 0.03."], "outcome": "The top is a saddle that was converged on DFT's forces, with a negative curvature along its mode. DFT relaxations from its two sides gave the structures before and after it. Those could stop at 0.05 eV/Å, so either may be a shelf and no true minimum.", "top_above_the_reactants_eV": {"rev-vdW-DF2": 0.69, "r²SCAN+rVV10": 0.72, "optB88-vdW": 0.7, "RPBE": 0.91, "range": "0.22 eV, 29% of their mean size (0.03 eV without RPBE)"}, "reaction_energy_eV": {"rev-vdW-DF2": -0.39, "r²SCAN+rVV10": -0.63, "optB88-vdW": -0.39, "RPBE": -0.08, "range": "0.55 eV, 148% of their mean size (0.24 eV without RPBE)", "signs": "agree"}, "rates": {"about": "By transition-state theory, at kT/h over the highest in free energy of the top and the two sides, with no tunnelling, diffusion or count of equivalent paths. Where two fragments meet, a constant is per site, and is to be multiplied by both coverages. The adsorbate's atoms vibrate harmonically on a rigid slab, with imaginary modes and those under 50 cm⁻¹ raised to that, which understates the entropy of what is loosely bound.", "°C": [200, 300, 400], "forward": {"rev-vdW-DF2_zero_point_change_to_the_top_eV": -0.2, "rev-vdW-DF2_prefactor_over_the_top_at_300_°C_per_s": "6.2e+12", "log10_rate_constant_per_s": {"rev-vdW-DF2": [7.5, 8.5, 9.2], "r²SCAN+rVV10": [7.1, 8.2, 8.9], "optB88-vdW": [7.4, 8.4, 9.1], "RPBE": [5.2, 6.6, 7.6], "range": [2.3, 1.9, 1.6], "range_without_RPBE": [0.4, 0.3, 0.3]}}, "backward": {"rev-vdW-DF2_zero_point_change_to_the_top_eV": -0.07, "rev-vdW-DF2_prefactor_over_the_top_at_300_°C_per_s": "2.5e+13", "log10_rate_constant_per_s": {"rev-vdW-DF2": [2.5, 4.5, 5.8], "r²SCAN+rVV10": [-0.3, 2.1, 3.9], "optB88-vdW": [2.5, 4.4, 5.8], "RPBE": [3.5, 5.3, 6.6], "range": [3.8, 3.2, 2.7], "range_without_RPBE": [2.8, 2.4, 1.9]}}}, "in_rev-vdW-DF2": {"apart": {"Ni(EtCp)*": "Ni to 3 Ni and 3 Si; C to 1 Ni (×2); C to 1 Si", "Ni(cyclo[C(CHCH3)CHCHCHCH])*": "Ni to 4 Ni and 3 Si; C to 1 Si (×3); C to 1 Ni (×2)", "H*": "H to 1 Si"}, "along_the_path": {"before": {"eV_against_the_top_on_the_structures_mesh": -0.64, "parting_C6–H8_Å": 1.13, "bonded": "Ni to 4 Ni and 3 Si; C to 1 Ni; C to 1 Si"}, "top": {"eV_against_the_top_on_the_structures_mesh": 0.0, "parting_C6–H8_Å": 1.73, "bonded": "Ni to 4 Ni and 3 Si; H to 2 Ni; C to 1 Ni; C to 1 Si"}, "after": {"eV_against_the_top_on_the_structures_mesh": -0.08, "parting_C6–H8_Å": 2.31, "bonded": "Ni to 4 Ni and 3 Si; H to 2 Ni; C to 1 Ni; C to 1 Si"}}, "at_the_top": {"bonds_to_the_slab_Å": {"Ni1–Si(s)": [2.2, 2.21, 2.42], "Ni1–Ni(s)": [2.45, 2.62, 2.69, 2.7], "H8–Ni(s)": [1.72, 1.78], "C14–Ni(s)": [2.12], "C16–Si(s)": [1.96]}, "own_bonds_Å": {"C2–C6": 1.5, "C6–C9": 1.39, "Ni1–C10": 2.16, "C9–C10": 1.45, "Ni1–C12": 2.1, "C10–C12": 1.44, "C12–C14": 1.44, "C9–C16": 1.48, "C14–C16": 1.52}, "bader_charge_e": -0.98, "bader_charges_e": {"Ni1": -0.18, "C2": 0.03, "C6": -0.04, "C9": -0.01, "C10": -0.13, "C12": -0.11, "C14": -0.15, "C16": -0.55}, "work_function_eV": {"clean": 5.01, "with_it": 4.17}, "d_band_centre_of_the_bonded_atoms_when_clean_eV": -1.94, "largest_move_of_a_slab_atom_Å": 0.29, "wavenumbers_cm-1": "626i 72 100 134 151 162 184 208 220 235 273 327 335 441 479 575 630 649 724 765 768 789 846 862 876 908 909 951 982 993 1035 1044 1059 1156 1205 1231 1297 1321 1351 1365 1427 1436 1507 2920 2978 3006 3008 3042 3073 3104 3118", "structure_Å": "Ni1 0.00 0.00 0.56; C2 -3.49 -1.82 3.23; H3 -3.52 -0.80 2.83; H4 -4.49 -2.27 3.09; H5 -3.32 -1.74 4.32; C6 -2.42 -2.66 2.59; H7 -2.53 -3.74 2.71; H8 -3.10 -2.60 1.00; C9 -1.13 -2.19 2.36; C10 -0.68 -0.81 2.44; H11 -1.27 -0.02 2.89; C12 0.75 -0.79 2.35; H13 1.38 0.01 2.75; C14 1.24 -2.12 2.07; H15 2.19 -2.49 2.47; C16 0.03 -3.03 1.99; H17 0.11 -4.01 2.48; Si(s) 1.15 0.00 -1.58; Ni(s) -0.47 -1.62 -1.53; Ni(s) -1.09 1.03 -1.60; Si(s) 0.21 2.14 0.06; Si(s) -2.01 -0.56 -0.14; Ni(s) 1.86 -1.53 0.13; Ni(s) 2.37 1.12 -0.08; Ni(s) -4.02 -1.56 -0.12; Ni(s) -3.34 -4.01 0.03; Si(s) 0.31 -3.23 0.06"}}, "doubts": ["Some of these results are doubtful; see the notes after them."], "notes_on_the_results": {"doubts": ["Ni(cyclo[C(CHCH3)CHCHCHCH])* is 0.14 eV higher in rev-vdW-DF2 in the lowest pose found with no bond past the usual limit."]}, "run_times": ["a search for a fragment's poses with the learned potential PET-MAD (97 atoms): 673 s on 16 vCPUs (Intel Xeon).", "a search for a step's saddles with the learned potential PET-MAD (97 atoms): 1,330 s on 16 vCPUs (AMD EPYC).", "rev-vdW-DF2 search for a saddle and its ends in our DFT code, with the learned potential PET-MAD choosing the steps (97 atoms): 993 s on 16 vCPUs (AMD EPYC).", "rev-vdW-DF2 relaxation of a slab in our DFT code (80 atoms): 40 s on 16 vCPUs (Intel Xeon).", "rev-vdW-DF2 single point on a slab in our DFT code, with a search for lower electronic states, 3 runs (80 to 97 atoms): 38 to 545 s each on 16 vCPUs (Intel Xeon).", "r²SCAN+rVV10 single point on a slab in our DFT code, with a search for lower electronic states, 2 runs (80 to 97 atoms): 302 to 477 s each on 16 vCPUs (Intel Xeon).", "optB88-vdW single point on a slab in our DFT code, with a search for lower electronic states, 2 runs (80 to 97 atoms): 35 to 66 s each on 16 vCPUs (AMD EPYC).", "RPBE single point on a slab in our DFT code, with a search for lower electronic states, 2 runs (80 to 97 atoms): 28 to 64 s each on 16 vCPUs (AMD EPYC, Intel Xeon).", "searches for saddles and their ends with a learned potential, and not DFT (97 atoms): 28 s on one shared H100.", "rev-vdW-DF2 force constants of an adsorbate by finite differences in our DFT code, 3 runs (97 atoms): 492 to 2,969 s each on 16 vCPUs (AMD EPYC, Intel Xeon)."]}